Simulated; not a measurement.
{"formula": "CaYCu", "space_group": "I4mm", "property": "electric field gradients and quadrupole couplings", "method": {"name": "r²SCAN", "program": "dft", "known_error": "In our tests on 74 crystals, none a known magnet or with a U, 83 quadrupole couplings lay typically 10% from the measured ones, but small ones can be far off, and in four salts with nearly degenerate d orbitals Fe's Mössbauer splittings were mostly 1.6 to 3 times too large."}, "notes": ["The gradients are for atoms at rest. Vzz is the tensor's principal value of largest size. A coupling is the size of eQVzz/h, for the isotope's tabulated quadrupole moment Q (Stone, IAEA, INDC(NDS)-0833, 2021).", "The gradients are those of the magnetic state, whose order, uneven filling of the orbitals or slight distortion can give a site a gradient or an asymmetry that the structure's symmetry forbids. Where it makes a site's atoms differ, the largest is given. An NQR line leaves out the hyperfine field of that order, which would split it."], "caution": "Some of these results are doubtful; see the notes after them.", "values": {"sites": {"Ca": {"Vzz_1e21_V_per_m2": -1.53, "asymmetry": 0.0, "isotope": "43Ca", "quadrupole_coupling_size_MHz": 1.51, "highest_NQR_line_MHz": 0.324}, "Y": {"Vzz_1e21_V_per_m2": 1.58, "asymmetry": 0.0}, "Cu": {"Vzz_1e21_V_per_m2": 0.19, "asymmetry": 0.0, "Vzz_axis": "along c", "isotope": "63Cu", "quadrupole_coupling_size_MHz": 1.0, "highest_NQR_line_MHz": 0.501}}}, "structure": {"cell": {"a": 3.529, "c": 12.957}, "sites": [["Ca", "2a", 0, 0, 0], ["Y", "2a", 0, 0, 0.2623], ["Cu", "2a", 0, 0, 0.648]], "relaxed_in": "r²SCAN", "starting_structure": "a calculated one from the Alexandria database"}, "ground_state": {"method": "r²SCAN", "program": "dft", "energy_above_hull_meV_per_atom": 107, "magnetic_order": "ferromagnetic", "kind_of_order_is_decided_in_this_method": false}, "notes_on_the_results": {"notes": ["At Cu, a coarser mesh of k-points changes the gradient by 7%.", "By Löwdin's projections, Cu's d orbitals hold 9.71 electrons, and dxy + dx²−y² − (dxz + dyz)/2 − dz² is −0.01, with z along the axis of Vzz. These counts move charge from anions to cations, so they compare only between sites with like neighbours, and to about 0.03 electron. A positive imbalance makes Vzz more positive, but uneven p orbitals, which aren't counted, often outweigh it.", "At Ca and Y, a coarser mesh of k-points may change the gradient by up to a quarter, or by 0.04 × 10²¹ V/m² where it is small.", "The remaining notes are on the crystal's structure and ground state.", "The magnetic order is undecided, since the lowest states are too close to rank with confidence. DFT often gives a metal weak moments that the real one lacks, so this one's may not be real."]}, "run_times": {"this_property": ["r²SCAN single point with electric field gradients, 2 runs (3 atoms, spin-polarised): 85 s (6,561 k-points) and 3.1 min (13,824 k-points) on 16 vCPUs (Intel Xeon).", "r²SCAN single point (3 atoms, 2,700 k-points, spin-polarised): 3.9 min on 4 vCPUs (Intel Xeon).", "Together these used 89 vCPU-minutes."]}}